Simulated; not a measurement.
{"formula": "Y3Pd2Ga4", "space_group": "C2/m", "property": "orbital make-up of the electronic states", "method": {"name": "r²SCAN, with Löwdin's projections of the states", "program": "our DFT code", "known_error": "In our tests on 61 crystals, our DFT code and VASP agreed within 0.05 eV on a centre and 1 point on a share nine times in ten, but another choice of orbitals often changes a share by 10 to 60% of itself, and typically moves a centre by 0.1 eV, or by 0.3 for an early metal's d and 0.7 for a metal's p."}, "notes": ["Our DFT code projects the states on free atoms' orbitals, made orthogonal by Löwdin's method, and our own script averages over energy, so counts and shares are approximate.", "A shell's centre is the mean energy of the middle 80% of its filled states, over all its element's atoms, and its marks are the means around their 10% and 90% points. Its count includes its share of the bonds, so a formally empty shell has one too.", "Energies are from the Fermi level, and states are counted down to −12 eV, or −17 for Y 4d, Ga 4s and Ga 4p. A shell may have gaps between its marks, so its centre is a mean and needn't be a level. Weight in a distant band can pull a mark far out, and the centre too.", "Densities of states are of both spins, and are converged to about 5%, except beside narrow peaks and in dips. Those at the Fermi level are averaged over about 0.1 eV, so beside a steep edge they take in its tail.", "The rest of the states lies in shells that aren't named, such as most elements' outer s, or in no orbital, as between the atoms. Most metals' empty p shells aren't projected on, so their neighbours' counts and shares take in part of that weight.", "The d shell of Y is wide enough to take in part of the neighbours' states, so its weight in the filled states and at the Fermi level can be too high."], "values": {"filled_shells": {"Y 4d": {"electrons_per_atom": 2.0, "centre_eV": -2.45, "lower_mark_eV": -6.4, "upper_mark_eV": -0.4}, "Pd 4d": {"electrons_per_atom": 9.3, "centre_eV": -3.34, "lower_mark_eV": -4.2, "upper_mark_eV": -2.2}, "Ga 4s": {"electrons_per_atom": 1.1, "centre_eV": -6.59, "lower_mark_eV": -8.6, "upper_mark_eV": -2.5}, "Ga 4p": {"electrons_per_atom": 2.3, "centre_eV": -2.49, "lower_mark_eV": -6.2, "upper_mark_eV": -0.5}}, "states_at_the_fermi_level_per_eV_per_atom": 0.28, "mean_states_per_eV_per_atom_in_ranges_from_the_fermi_level": {"−1.5 to 0 eV": 0.56, "−0.3 to 0 eV": 0.35, "0 to 0.3 eV": 0.29, "0 to 1.5 eV": 0.44}, "shares_at_the_fermi_level_percent": {"Y 4d": 46, "Ga 4p": 36, "Pd 4d": 9, "Ga 4s": 2, "the rest": 7}, "states_at_the_fermi_level_per_eV_per_atom_of_its_element": {"Y 4d": 0.39, "Pd 4d": 0.11, "Ga 4s": 0.014, "Ga 4p": 0.23}}, "structure": {"cell": {"a": 10.618, "b": 4.373, "c": 8.46, "beta": 113.22}, "sites": [["Y", "2a", 0, 0, 0], ["Y", "4i", 0.3213, 0, 0.3553], ["Pd", "4i", 0.4011, 0, 0.7331], ["Ga", "4i", 0.0209, 0, 0.3594], ["Ga", "4i", 0.2562, 0, 0.9165]], "relaxed_in": "r²SCAN", "starting_structure": "a calculated one from the Alexandria database"}, "ground_state": {"method": "r²SCAN", "program": "our DFT code", "energy_above_hull_meV_per_atom": 1, "magnetic_order": "none"}, "notes_on_the_results": {"notes": ["Within 1.5 eV of the Fermi level the density of states, per eV and atom and averaged over about 0.1 eV, is highest (0.71) at −0.75 eV. It stays above half of that from −2.12 to −0.18 eV, which reaches beyond those 1.5 eV. Within 1.5 eV of the Fermi level it is lowest (0.27) at +0.05 eV."]}, "run_times": {"this_property": ["Our DFT code, r²SCAN single point with density of states (9 atoms, 9×9×9 k-mesh, 17×17×17 k-mesh for the density of states): 1.8 min on 16 vCPUs (AMD EPYC)."]}}